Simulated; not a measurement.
{"material": "amorphous Ta₈₀Ti₁₃Si₇ oxide", "nominal_atomic_percent": {"O": 70.59, "Si": 2.06, "Ta": 23.53, "Ti": 3.82}, "how_its_cells_were_made": "The learned potential PET-MAD-S 1.6 cooled 6 melts of about 102 atoms (starting temperature 4000 to 4500 K) at 87 to 99 K/ps, with its pressure corrected to DFT's, to 45% of their starting temperature, and then to 300 K in a few ps. VASP, in r²SCAN+rVV10 without spin, then relaxed each glass's atoms and volume at 0 K. Springs kept the hot anions from pairing. So fast a quench leaves more disorder than a real glass has, and the composition may really crystallise or unmix.", "cell": "Number 6 of 6. One cell's values scatter about the glass's.", "atoms_in_the_cell": {"O": 72, "Si": 2, "Ta": 24, "Ti": 4}, "structure": {"method": "A learned potential's quench, last relaxed in r²SCAN+rVV10 by our DFT code.", "cubic_cell_side_angstrom": 11.091, "positions_angstrom": {"O": [[0.43, 4.01, 8.45], [4.7, 10.48, 3.38], [9.01, 5.55, 1.84], [0.64, 4.53, 2.85], [1.71, 6.05, 7.13], [4.71, 7.93, 4.11], [7.45, 9.11, 1.2], [6.03, 4.11, 8.77], [7.08, 9.29, 7.64], [5.13, 8.89, 9.71], [3.27, 10.0, 8.15], [4.49, 3.79, 3.63], [10.83, 4.21, 0.19], [9.27, 8.68, 8.58], [8.81, 0.57, 7.29], [9.27, 0.38, 1.9], [4.01, 5.47, 7.81], [8.98, 3.28, 7.56], [3.09, 2.88, 8.91], [1.98, 2.74, 4.09], [6.95, 4.64, 3.92], [2.57, 8.45, 5.82], [2.46, 7.92, 0.5], [2.84, 5.8, 1.96], [9.54, 6.1, 7.68], [2.59, 5.81, 4.57], [9.95, 10.91, 9.95], [8.99, 8.29, 5.94], [2.53, 1.08, 7.22], [4.8, 8.36, 0.98], [7.25, 10.57, 9.99], [10.95, 9.43, 4.42], [2.55, 3.49, 1.35], [0.39, 9.93, 7.09], [5.31, 6.21, 2.49], [2.68, 7.8, 8.91], [9.94, 8.32, 2.22], [0.49, 8.5, 9.83], [7.11, 6.51, 6.08], [9.99, 6.47, 4.22], [3.6, 1.39, 2.29], [8.19, 9.97, 3.92], [1.59, 11.01, 9.54], [6.91, 6.41, 8.56], [6.96, 3.86, 0.53], [2.6, 8.75, 3.1], [9.4, 2.11, 11.04], [9.18, 3.17, 2.49], [0.53, 6.53, 1.3], [7.68, 7.42, 3.35], [9.59, 7.62, 11.0], [9.9, 3.69, 5.05], [5.51, 0.08, 0.96], [1.01, 1.5, 1.05], [2.16, 0.07, 4.83], [7.8, 1.93, 4.94], [4.75, 10.19, 5.93], [7.08, 6.72, 0.11], [8.61, 4.78, 10.01], [6.3, 3.74, 6.26], [4.74, 5.9, 10.47], [4.69, 1.87, 5.31], [4.76, 7.79, 7.17], [5.07, 0.42, 8.55], [3.34, 1.31, 10.87], [0.38, 10.05, 1.04], [0.15, 1.57, 6.35], [2.11, 5.31, 10.1], [4.87, 5.78, 5.5], [6.29, 1.49, 3.04], [9.93, 0.73, 4.56], [2.65, 3.61, 6.47]], "Si": [[5.03, 0.61, 2.41], [2.61, 1.85, 1.09]], "Ta": [[6.52, 5.12, 10.26], [3.74, 7.51, 2.31], [10.52, 0.55, 0.54], [2.87, 1.97, 5.62], [9.43, 8.33, 4.11], [3.32, 0.91, 8.97], [3.86, 7.57, 10.31], [0.22, 8.23, 0.58], [3.18, 6.75, 6.23], [6.12, 2.98, 4.52], [9.42, 2.11, 6.12], [8.33, 7.4, 1.29], [1.51, 9.43, 8.56], [6.19, 6.41, 4.1], [2.27, 4.44, 8.23], [8.25, 7.48, 7.47], [0.41, 10.9, 5.46], [5.85, 5.33, 7.22], [1.35, 4.97, 0.67], [10.01, 4.71, 3.47], [8.58, 10.42, 8.71], [5.16, 9.6, 7.62], [2.73, 4.36, 3.4], [8.91, 3.73, 0.69]], "Ti": [[8.37, 0.55, 3.5], [6.15, 9.72, 0.14], [9.78, 4.55, 8.55], [3.65, 9.52, 4.52]]}}, "density": {"method": "The volume that VASP's r²SCAN+rVV10 gave after the learned potential's quench.", "known_error": "It was 4% from the measured density (root mean square) in 45 oxide glasses and dense films.", "g_per_cm3": 6.99}, "thermal_conductivity": {"method": "Calculated by the harmonic theory of Allen and Feldman, in r²SCAN+rVV10 without spin, by our plane-wave PAW DFT code. That relaxed the cell's atoms again at its volume, to 0.003 eV/Å, and found its force constants by perturbation theory, at 500 eV and Γ. They were interpolated to 4×4×4 wavevectors, with the long-ranged forces of the Born charges. A mode's diffusivity sums its couplings to the others by the heat flux, and we gave that sum's delta function a Gaussian's standard deviation of 1.1 meV, which is four spacings of the lower half of the modes. The modes have Bose–Einstein statistics, and the structure is frozen at every temperature. Anharmonicity, the long free paths of sound waves, any electrons' heat and a film's interfaces are left out.", "known_error": "It usually reads low, and it failed its check on films. For about 55 bulk oxide glasses at room temperature, it gave a median 0.8 of the measured value, and 0.65 to 1.1 for eight in ten. About a quarter of those were measured as diffusivities, which we multiplied by our own heat capacities. For 19 oxide and nitride films the median was 0.8 too, but that range was 0.5 to 1.6, and it predicted the changes between one laboratory's films no better than assuming none. In–Zn and In–Ga–Zn oxides read 0.45 to 0.75, and no oxide of Hf or Zr could be checked. Other temperatures are nearly unchecked, and the cold values can be much lower still, as Si₃N₄'s was at 100 K.", "at_300_k_w_per_m_k": 0.688, "along_x_y_and_z_at_300_k_w_per_m_k": [0.606, 0.75, 0.707], "by_temperature_w_per_m_k": {"100 K": 0.349, "150 K": 0.474, "200 K": 0.566, "250 K": 0.635, "300 K": 0.688, "400 K": 0.757, "500 K": 0.799, "600 K": 0.825}}, "dielectric_response": {"method": "Perturbation theory in r²SCAN+rVV10 by our DFT code, on a shifted 2×2×2 mesh, with the ions' part from the harmonic modes at Γ. One soft mode can dominate that part in a cell.", "known_error": "These weren't themselves checked against measurements. In 356 oxide cells both constants were a median 2% above those of a method in VASP, whose static constant erred by about 25% against measured oxides. That one was 1.6 to 1.8 times too high for five of nine films with much La or Zr, and only 0.4 to 0.6 of the four highest measured constants, those of Nb₂O₅, SrTa₂O₆, LaLuO₃ and a bismuth borate.", "electronic_dielectric_constant": 4.34, "static_dielectric_constant": 19.3, "mean_born_charges_e": {"O": -2.47, "Si": 4.37, "Ta": 6.2, "Ti": 5.06}}, "run_times": ["r²SCAN+rVV10 relaxation, perturbation theory with a field and Allen–Feldman sums in our DFT code (102 atoms): 623 s on 16 vCPUs (AMD EPYC)."]}